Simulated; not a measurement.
{"formula": "Cs2GaCrF6", "space_group": "Fm-3m", "property": "refractive index and optical absorption", "method": {"name": "r²SCAN+U by independent particles, moved to HSE06's gap, without excitons, local fields, phonons or spin–orbit coupling", "program": "dft", "known_error": "We have no test on magnets, and in our tests on 54 other crystals with direct gaps over 1.2 eV, it missed the refractive index measured below the gap by 3% on average."}, "notes": ["In a magnet one shift for all transitions is crude, and those within an ion's own shell, which colour many such crystals, are missing.", "The onsets share the error of HSE06's gap. In our tests on 44 magnetic insulators of 3d metals, HSE06 missed the measured gap, mostly an edge of absorption, by 0.7 eV on average, and was usually too wide.", "The remaining notes are on the crystal's structure and ground state.", "In our tests on five chlorides and bromides, the gap in r²SCAN with a U was up to 1.5 eV too narrow. We have tested no fluoride, whose gap may be several eV too narrow.", "r²SCAN+U can choose the wrong magnetic order, or give one to a crystal that really has none."], "caution": "Some of these results are doubtful; see the notes after them.", "structure": {"cell": {"a": 8.948}, "sites": [["Cs", "8c", 0.25, 0.25, 0.25], ["Ga", "4a", 0, 0, 0], ["Cr", "4b", 0.5, 0.5, 0.5], ["F", "24e", 0.2845, 0, 0]], "relaxed_in": "r²SCAN+U (U = 1 eV on Cr)", "starting_structure": "a calculated one from the Alexandria database"}, "values": {"refractive_index_at_long_wavelengths": 1.68, "electronic_permittivity": 2.82, "refractive_index_at_589_nm": 1.71, "abbe_number": 31, "onset_of_direct_absorption_at_1_per_μm_eV": 5.09, "onset_above_band_gap_eV": 0.02, "onset_of_direct_absorption_at_10_per_μm_eV": 5.17, "direct_absorption_at_589_nm_per_μm": 0, "efficiency_of_an_ideal_solar_cell_0.5_μm_thick_by_direct_absorption_percent": 0.0}, "ground_state": {"method": "r²SCAN+U", "program": "dft", "energy_above_hull_meV_per_atom": 77, "magnetic_order": "antiferromagnetic"}, "notes_on_the_results": {"notes": ["Every transition is moved up by 1.03 eV, which makes the least direct gap 5.07 eV, as in HSE06. That is also its band gap.", "The transition across r²SCAN+U's least direct gap is forbidden or nearly so: its Kane energy 2|p|²/m is under 0.01 eV. The first transition at that point whose mean Kane energy is 1 eV or more lies 0.05 eV higher. But absorption is strong just above that gap, so the transition across the least direct gap doesn't describe the edge.", "The polarisations' onsets lie close together: their spread, from where one reaches 1 per μm to where all do, is 0.08 eV.", "Up to 12 eV, the mean ε₂, smoothed by 0.1 eV, has 5 peaks, of which the lowest in energy and the most prominent are 4.6 at 5.4 eV, 2.8 at 6.6 eV, 4.5 at 8.9 eV and 1.9 at 10.1 eV.", "The order of its spins splits polarisations that the given structure makes alike, so the spread of the onsets is unsure, and the birefringence may owe something to that order."]}, "run_times": {"this_property": ["HSE06 single point with band energies (20 atoms, 25 k-points, bands at 5 k-points, spin-polarised): 45 s on 16 vCPUs (Intel Xeon).", "r²SCAN+U single point with independent-particle optics (20 atoms, 108 k-points, 169 bands, k·p interpolation between the k-points, spin-polarised): 22 s on 16 vCPUs (AMD EPYC).", "r²SCAN+U single point with independent-particle optics (20 atoms, 108 k-points, 1 k-point for the optics, 49 empty bands, spin-polarised): 18 s on 16 vCPUs (Intel Xeon).", "Together these used 23 vCPU-minutes."]}}